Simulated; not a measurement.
{"formula": "MgZnS2", "space_group": "R3m", "property": "refractive index and optical absorption", "method": {"name": "r²SCAN by independent particles, moved to HSE06's gap, without excitons, local fields, phonons or spin–orbit coupling", "program": "dft", "known_error": "In our tests on 54 crystals with direct gaps over 1.2 eV, it missed the refractive index measured below the gap by 3% on average, while Abbe numbers were about a quarter too high, and absorption near the edge was often only half the measured."}, "notes": ["The onsets share the error of HSE06's gap. In our tests on 150 semiconductors to which it gave 1 to 4 eV, HSE06 missed the measured gap by 0.3 eV on average, and was up to about 1 eV too narrow in ionic ones.", "The remaining notes are on the crystal's structure and ground state.", "The gap in r²SCAN is typically 20 to 30% too narrow, by our tests."], "values": {"refractive_index_at_long_wavelengths": 2.12, "electronic_permittivity": 4.5, "refractive_index_at_589_nm": 2.2, "refractive_index_at_589_nm_by_polarisation": {"across c": 2.2, "along c": 2.18}, "birefringence_at_long_wavelengths": 0.014, "birefringence_at_589_nm": 0.019, "abbe_number": 21, "onset_of_direct_absorption_at_1_per_μm_eV": 3.67, "onset_above_band_gap_eV": 0.03, "onset_of_direct_absorption_at_10_per_μm_eV": 4.58, "direct_absorption_at_589_nm_per_μm": 0, "efficiency_of_an_ideal_solar_cell_0.5_μm_thick_by_direct_absorption_percent": 0.6}, "structure": {"cell": {"a": 3.904, "c": 19.182}, "sites": [["Mg", "3a", 0, 0, 0], ["Zn", "3a", 0, 0, 0.4997], ["S", "3a", 0, 0, 0.378], ["S", "3a", 0, 0, 0.8721]], "relaxed_in": "r²SCAN", "starting_structure": "a calculated one from the Alexandria database"}, "ground_state": {"method": "r²SCAN", "program": "dft", "energy_above_hull_meV_per_atom": 34, "magnetic_order": "none"}, "notes_on_the_results": {"notes": ["Every transition is moved up by 0.61 eV, which makes the least direct gap 3.64 eV, as in HSE06. That is also its band gap.", "The transition across r²SCAN's least direct gap, at Γ, is allowed: its Kane energy 2|p|²/m is 7.89 eV, as a mean over polarisations (12 across c and 0.00 along c). That is summed over the 2 transitions within about 0.03 eV of the lowest. Another strong transition lies only 0.07 eV higher, and isn't counted.", "The polarisations' onsets lie close together: their spread, from where one reaches 1 per μm to where all do, is 0.08 eV.", "Up to 11 eV, the mean ε₂, smoothed by 0.1 eV, has peaks of 10 at 6.9 eV and 9.2 at 9.0 eV."]}, "run_times": {"this_property": ["HSE06 single point with band energies (4 atoms, 64 k-points, bands at 1 k-point): 7 s on 16 vCPUs (AMD EPYC).", "r²SCAN single point with independent-particle optics (4 atoms, 196 k-points, 34 bands, k·p interpolation between the k-points): 13 s on 4 vCPUs (AMD EPYC).", "r²SCAN single point with independent-particle optics (4 atoms, 196 k-points, 1 k-point for the optics, 9 empty bands): 5 s on 4 vCPUs (AMD EPYC).", "Together these used 3.1 vCPU-minutes."]}}